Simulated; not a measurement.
{"formula": "CsRb2CrCl8", "space_group": "P2/m", "property": "magnetic ground state among collinear orders", "method": {"name": "r²SCAN+U+rVV10 (U = 1 eV on Cr)", "program": "dft", "known_error": "On oxides and halides with a U in our tests, it told rightly whether a magnet has a net moment or is an antiferromagnet in 158 of 184, missed measured ordered moments by 0.3 μB on average, and gave an order to 10 of 11 that really have none. Its competing phases and elements may have used any of our builds. Put on one zero, their energies agreed within 0.13 meV per atom in nine of ten, but about one magnetic run in fifty ended in another state."}, "notes": ["The moments are spins alone, and a site's is that within a sphere whose radius is about 0.4 of its atom's shortest bond.", "A label such as Cl1 counts that element's sites, in the structure's order.", "The polarisation is averaged over about 0.1 eV.", "Moments that are too large can reverse the polarisation's sign, as they do in iron."], "caution": "Some of these results are doubtful; see the notes after them.", "structure": {"cell": {"a": 5.459, "b": 6.879, "c": 9.214, "beta": 105.73}, "sites": [["Cs", "1a", 0, 0, 0], ["Rb", "2n", 0.3523, 0.5, 0.6778], ["Cr", "1c", 0, 0, 0.5], ["Cl", "2m", 0.354, 0, 0.7128], ["Cl", "2n", 0.237, 0.5, 0.0005], ["Cl", "4o", 0.1709, 0.2374, 0.3768]], "relaxed_in": "r²SCAN+U+rVV10 (U = 1 eV on Cr)", "starting_structure": "a calculated one from the Alexandria database"}, "values": {"magnetic_order": "ferrimagnetic", "kind_of_order_is_decided_in_this_method": false, "net_moment_μB_per_formula_unit": 0.19, "magnetisation_T": 0.007, "site_moments_μB": {"Cr": [2.5, -2.5], "Cl1": [0.1, -0.1], "Cl2": 0.08, "Cl3": [0.07, -0.07]}, "spin_polarisation_at_fermi_level_percent": 1, "list_of_orders": [{"order": "parallel spins", "energy_meV_per_magnetic_atom": 0}, {"order": "spins opposed in none of the Cr–Cr pairs at 5.46 Å, half at 6.89 Å and none at 9.19 Å", "energy_meV_per_magnetic_atom": 8.3}, {"order": "the ground state's order (spins opposed in none of the Cr–Cr pairs at 5.46 Å, none at 6.89 Å and all at 9.19 Å)", "energy_meV_per_magnetic_atom": 15.3}, {"order": "spins opposed in none of the Cr–Cr pairs at 5.46 Å, all at 6.89 Å and none at 9.19 Å", "energy_meV_per_magnetic_atom": 15.8}, {"order": "spins opposed in all of the Cr–Cr pairs at 5.46 Å, none at 6.89 Å and none at 9.19 Å", "energy_meV_per_magnetic_atom": 32}]}, "ground_state": {"method": "r²SCAN+U+rVV10", "program": "dft", "energy_above_hull_meV_per_atom": 87}, "notes_on_the_results": {"notes": ["By their coarse meshes of k-points, the list's energies can be several meV off.", "The magnetic order is undecided, since the lowest states are too close to rank with confidence. One of them has a net moment of 2.4 μB per formula unit, and the values are for another. Spins are parallel out to 8.78 Å, and opposed in all of the Cr–Cr pairs at 9.21 Å and in all at 9.35 Å.", "This is the lowest state found from ten collinear starts. The list's distances and energies, per Cr, are from rougher runs with fewer k-points, on the structure relaxed from parallel spins. With the two compared states relaxed and with the full k-points, this state lies 0.4 meV per Cr below parallel spins. The list leaves out further states, from +16.3 up.", "The electrons with a U may settle in several states, and this is the lowest that a search found in this cell.", "The crystal comes out as a metal with its U, which suits insulators: a U favours moments, and an order of charges or orbitals that would open a gap can be missed."]}}